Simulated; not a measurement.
{"formula": "SnGeO4", "space_group": "I4_1md", "property": "point defect", "of": {"defect": "interstitial O"}, "method": {"name": "r²SCAN supercell at one k-point, searched from several starting structures in PBEsol, corrected for its size, and set against HSE06's band edges", "program": "VASP 6.6.1, with our DFT code for the band edges and the permittivity, and pydefect 0.10.1 for the correction"}, "notes": ["Charges from 0 to −2 were calculated, in a supercell of 96 atoms whose images lie 11.0 Å apart. There, at one mean-value k-point, away from Γ, VASP relaxed nine defect structures with PBEsol, and then, with r²SCAN, the best at each charge that the defect held. A relaxation stops, often at its first step in the second functional, once it is predicted to gain under 4 meV more in the first or 8 meV in the second, and that gain is counted. One that runs out of steps may have up to 50 meV left. The size correction (after Kumagai and Oba) uses a static permittivity of 10.1 to 17.8 by axis.", "O₂ is taken as no richer than at 1000 K and 1 bar, and all else is at 0 K.", "Only its likeliest places were calculated, so a lower one may have been missed. Only the nearest neighbours are listed, so longer bonds may be left out. HSE06 often makes so wide a gap too narrow, by a few tenths of an eV or, in the widest, by over 2 eV, so levels may lie further from one edge or both than is given, and one just inside the true gap may be missed. The edges' error also passes into the formation energies of charged states, and of those with a shallow or localised carrier.", "The remaining notes are on the crystal's structure and ground state.", "The gap of an oxide of Zn, Cd, In or tetravalent Sn in r²SCAN is often half the real one."], "values": {"host_band_gap_eV": 3.06, "stable_charges": [0], "further_charges_may_be_stable": true, "transition_levels": [], "formation_energy_with_fermi_level_at_valence_band_top_eV": {"0": 3.65, "-1": 7.09, "-2": 10.43}, "formation_energy_with_fermi_level_in_mid_gap_eV": 3.65, "growth_for_these_energies": {"favours_the_defect": "most", "chemical_potentials_from_elements_at_0_K_eV": {"O": -1.1}, "in_equilibrium_with": ["the phases into which the crystal would decompose, in its place", "O₂ gas at 1000 K and 1 bar"]}, "opposite_growth": {"chemical_potentials_from_elements_at_0_K_eV": {"O": -2.73}, "in_equilibrium_with": ["the phases into which the crystal would decompose, in its place", "elemental Ge", "solid GeO₂ from the Materials Project"], "adds_to_formation_energy_eV": 1.63}}, "structure": {"cell": {"a": 6.506, "c": 6.074}, "sites": [["Sn", "4a", 0, 0, 0], ["Ge", "4a", 0, 0, 0.497], ["O", "8b", 0, 0.1902, 0.2671], ["O", "8b", 0, 0.1944, 0.7327]], "relaxed_in": "r²SCAN", "starting_structure": "a calculated one from the Alexandria database"}, "ground_state": {"method": "r²SCAN", "program": "our DFT code", "energy_above_hull_meV_per_atom": 50, "magnetic_order": "none"}, "notes_on_the_results": {"notes": ["Aligned by the mean electrostatic potential, HSE06's valence-band top lies 0.91 eV below r²SCAN's, and its conduction-band bottom 0.25 eV above r²SCAN's, whose gap is 1.90 eV with the supercell's settings. These values leave out spin–orbit coupling, which hardly changes the ground state's gap. Unless it is said below, a deep level stays put while those edges move, so its depth changes by that edge's shift.", "The defect is neutral at every Fermi level, with no level in the gap. No negative state was found to be stable in the gap (though the crossing (0/−1) lies only 0.38 eV inside the conduction band).", "At a charge of 0, it has 1 O at 1.49 Å, and one O atom has moved 0.9 Å away from it.", "At a charge of −2 it or the atoms near it can rearrange, but the best such structure that was found misses being stable by 0.66 eV where it comes nearest: it has 1 Ge at 1.88 Å, 2 Sn at 2.02 to 2.28 Å and 1 O at 2.25 Å, and one O atom has moved 0.9 Å away from it.", "These energies put the crystal 50 meV per atom above its competing phases of other formulas, so it is taken as level with them, which narrows the chemical potentials' range or fixes them. From its element at 0 K, whatever else that would form, it costs 1.10 eV less.", "No run was made at a positive charge, since the search stops where PBEsol shows no level of the defect's own for more holes, so such a state isn't ruled out."], "on_the_method": {"known_error": "This sort of defect wasn't checked systematically, but donors' levels deeper than 0.1 eV were 0.4 eV from measured ones on average, and anion vacancies' 0.6 eV; formation energies were 0.5 eV off for Schottky and Frenkel pairs, nearly all in halides, and a like calculation of neutral oxygen vacancies was 0.8 eV off."}}, "run_times": {"this_property": ["Our DFT code, r²SCAN single point (12 atoms, 4×4×4 k-mesh): 8 s on 4 vCPUs (AMD EPYC).", "Our DFT code, HSE06 single point (12 atoms, 4×4×4 k-mesh): 16 s on 16 vCPUs (AMD EPYC).", "Our DFT code, r²SCAN single point with band energies (12 atoms, 192 k-points, bands at 4 k-points): 11 s on 4 vCPUs (AMD EPYC).", "Our DFT code, r²SCAN DFPT Γ-point phonons, permittivity and Born charges with their ground state (12 atoms, 5×5×5 k-mesh, further k-points of its own for the field's response): 35 s on 16 vCPUs (AMD EPYC).", "pydefect, finite-size charge corrections, 6 runs: 2 s each on 4 vCPUs (Intel Xeon), summing to 12 s.", "Its runs, timed or not, include those on the perfect crystal, and any on an element, but not those behind its hull of competing phases."]}}